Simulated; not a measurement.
{"formula": "KNO3", "space_group": "Pnma", "property": "the electronic and static permittivities, Born charges and optical vibrations at Γ", "method": {"name": "the dielectric response, starting from the crystal as relaxed in revPBE", "program": "our DFT code", "run_in": "revPBE", "as_run": ["Our DFT code calculated the response to a field and the vibrations at Γ by perturbation theory in revPBE, for the relaxed crystal."], "by_quantity": ["birefringence: revPBE, of the electrons alone, at long wavelengths; in size", "refractive index: revPBE, of the electrons alone, at long wavelengths"], "in_general": "Perturbation theory gives the electronic permittivity and, except in most magnets, the Born charges. Where it can't take the ground state's functional, another stands in. Harmonic vibrations give the ions' part. Against measurements, r²SCAN's electronic permittivity was typically 5% off (HSE06's 2%), at worst 31% high or 66% low, and the top frequency 3%. Across 120 crystals, r²SCAN's static permittivity was typically 4% off below 20, and 21% above. Our DFT code gives the electrons' response and force constants. A repeat uses VASP. Our own scripts take slopes where runs give only forces or Berry phases, impose symmetry and sum rules, find the modes, and apply Gonze and Lee's formulas."}, "notes": ["Our DFT code calculated the response to a field and the vibrations at Γ by perturbation theory in revPBE, for the relaxed crystal."], "values": {"electronic_permittivity": 1.93, "static_permittivity": 6.0, "refractive_index": 1.39, "birefringence": 0.155, "lowest_optical_vibration_at_Γ_in_cm⁻¹": 42, "highest_vibration_at_Γ_without_the_longitudinal_shift_in_cm⁻¹": 1383, "highest_vibration_at_Γ_with_the_longitudinal_shift_in_cm⁻¹": 1388}, "structure": {"cell": {"a": 7.073, "b": 5.635, "c": 9.482}, "sites": [["K", "4c", 0.2465, 0.25, 0.0834], ["N", "4c", 0.0858, 0.25, 0.7452], ["O", "4c", 0.0883, 0.25, 0.6113], ["O", "8d", 0.0864, 0.0548, 0.8123]], "relaxed_in": "revPBE", "starting_structure": "a measured one from the Crystallography Open Database"}, "notes_on_the_results": {"notes": ["Electronic permittivity ε∞, with the ions held: 1.65 along a, 2.07 along b and 2.07 along c, with a mean of 1.93. Well below the gap and above the vibrations, the mean gives a refractive index of 1.390, and the birefringence is 0.155.", "Born charges in e, as means over directions: K +1.19, N +1.61 (principal values +0.12, +2.35 and +2.37), O1 −0.93 (principal values −1.72, −0.67 and −0.40), O2 −0.93 (principal values −1.72, −0.67 and −0.41).", "Static permittivity, with the ions free and the cell held: 6.49 along a, 5.85 along b and 5.63 along c, with a mean of 5.99. Of the 4.05 that the ions add to the mean, 1.08 comes from the vibration at 102 cm⁻¹ (kinetic energy 58% K and 34% O), 1.01 from that at 73 cm⁻¹ (46% O, 41% K and 13% N) and 0.89 from that at 110 cm⁻¹ (64% K and 29% O). The lowest vibration that adds 0.1 or more is at 55 cm⁻¹ (60% K and 40% O), and adds 0.17. The polar vibrations' mean frequency, weighted by what each adds and taken over inverse squares, is 85 cm⁻¹.", "Optical vibrations at Γ, without the longitudinal shift, run from 42 to 1383 cm⁻¹, and number 57. The lowest one's kinetic energy is 58% O, 28% K and 14% N, and the highest one's 70% N and 30% O. With the field that a long polar wave brings, the highest frequency in any direction is 1388 cm⁻¹."]}, "run_times": {"this_calculation": ["Our DFT code, revPBE DFPT Γ-point phonons, permittivity and Born charges with their ground state (20 atoms, 24 k-points, further k-points of its own for the field's response): 23 s on 16 vCPUs (AMD EPYC)."]}}